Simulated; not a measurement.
{"formula": "Sc3AlO", "space_group": "P6_3/mmc", "property": "electric field gradients and quadrupole couplings", "method": {"name": "r²SCAN", "program": "dft", "known_error": "In our tests on 74 crystals, none a known magnet or with a U, 83 quadrupole couplings lay typically 10% from the measured ones, but small ones can be far off, and in four salts with nearly degenerate d orbitals Fe's Mössbauer splittings were mostly 1.6 to 3 times too large."}, "notes": ["The gradients are for atoms at rest. Vzz is the tensor's principal value of largest size. A coupling is the size of eQVzz/h, for the isotope's tabulated quadrupole moment Q (Stone, IAEA, INDC(NDS)-0833, 2021).", "The gradients are those of the magnetic state, whose order, uneven filling of the orbitals or slight distortion can give a site a gradient or an asymmetry that the structure's symmetry forbids. Where it makes a site's atoms differ, the largest is given. An NQR line leaves out the hyperfine field of that order, which would split it.", "The remaining notes are on the crystal's structure and ground state.", "r²SCAN can give a metal moments that are too large, or that the real one lacks, and can choose the wrong order."], "caution": "Some of these results are doubtful; see the notes after them.", "structure": {"cell": {"a": 6.181, "c": 5.161}, "sites": [["Sc", "6h", 0.8328, 0.6656, 0.25], ["Al", "2c", "1/3", "2/3", 0.25], ["O", "2a", 0, 0, 0]], "relaxed_in": "r²SCAN", "starting_structure": "a calculated one from the Alexandria database"}, "values": {"sites": {"Sc": {"Vzz_1e21_V_per_m2": -1.88, "asymmetry": 0.67, "isotope": "45Sc", "quadrupole_coupling_size_MHz": 9.98, "highest_NQR_line_MHz": 2.04}, "Al": {"Vzz_1e21_V_per_m2": 0.34, "asymmetry": 0.0, "Vzz_axis": "along c", "isotope": "27Al", "quadrupole_coupling_size_MHz": 1.21, "highest_NQR_line_MHz": 0.364}, "O": {"Vzz_1e21_V_per_m2": -2.96, "asymmetry": 0.0, "isotope": "17O", "quadrupole_coupling_size_MHz": 1.83, "highest_NQR_line_MHz": 0.549}}}, "ground_state": {"method": "r²SCAN", "program": "dft", "energy_above_hull_meV_per_atom": 24, "magnetic_order": "ferromagnetic", "kind_of_order_is_decided_in_this_method": false}, "notes_on_the_results": {"notes": ["By Löwdin's projections, Al's p orbital along the axis of Vzz holds 0.99 electrons, and the two across it 0.97 each on average. These counts move charge from anions to cations, so they compare only between sites with like neighbours, and to about 0.03 electron. In our tests an imbalance of under 0.2 electron followed the gradient poorly.", "At Sc and O, a coarser mesh of k-points may change the gradient by up to a quarter, or by 0.04 × 10²¹ V/m² where it is small.", "The remaining notes are on the crystal's structure and ground state.", "The crystal lies 24 meV per atom above another structure of this formula, one from OQMD in space group Pm-3m.", "The magnetic order is undecided, since a rougher run with opposed spins, which are slight within the atomic spheres, ended near or below parallel spins and wasn't followed up."]}, "run_times": {"this_property": ["r²SCAN single point with electric field gradients, 2 runs (10 atoms, spin-polarised): 21 s (1,573 k-points) and 34 s (2,704 k-points) on 16 vCPUs (AMD EPYC).", "r²SCAN single point (10 atoms, 640 k-points, spin-polarised): 46 s on 4 vCPUs (AMD EPYC).", "Together these used 18 vCPU-minutes."]}}